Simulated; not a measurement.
{"formula": "LaRh2Sn2", "space_group": "I4/mmm", "property": "Bader charges", "method": {"name": "r²SCAN, with Bader's analysis of the density", "program": "our DFT code", "known_error": "In our tests on over 100 crystals, our DFT code's and VASP's mean charges of an element differed by 0.01 e in the median, and by about 0.3 e at most, in perchlorates, where our DFT code's match a calculation with all the electrons."}, "notes": ["A Bader charge is not an oxidation state: in a salt it's usually smaller, and in an alloy it also counts how the atoms share the space.", "Our own script averages the atoms' charges, and gives any maximum of the density on a bond between two like atoms of a non-metal or metalloid to those atoms.", "Electrons between the atoms, as in an electride, count as an atom's unless the density has a maximum there.", "The values leave out spin–orbit coupling."], "values": {"mean_charges_e": {"La": 1.57, "Rh": -0.79, "Sn": 0.01}, "mean_basin_volumes_Å3": {"La": 23.3, "Rh": 21.4, "Sn": 22.3}}, "structure": {"cell": {"a": 4.435, "c": 11.266}, "sites": [["La", "2a", 0, 0, 0], ["Rh", "4d", 0, 0.5, 0.25], ["Sn", "4e", 0, 0, 0.3706]], "relaxed_in": "r²SCAN", "starting_structure": "a calculated one from the Alexandria database"}, "ground_state": {"method": "r²SCAN", "program": "our DFT code", "energy_above_hull_meV_per_atom": 60, "magnetic_order": "none"}, "notes_on_the_results": {"notes": ["The remaining notes are on the crystal's structure and ground state.", "The crystal lies 60 meV per atom above another structure of this formula, one from OQMD in space group P4/nmm."]}, "run_times": {"this_property": ["Our DFT code, r²SCAN single point with Bader charges (5 atoms, 864 k-points): 16 s on 4 vCPUs (Intel Xeon)."]}}